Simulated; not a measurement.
{"formula": "HfV4S8", "space_group": "P6_3/mmc", "property": "band gap and magnetic moments under pressure", "method": {"name": "r²SCAN, from cells of slightly less and more volume with the shape and atoms relaxed, at 0 K", "program": "dft", "known_error": "In our tests of r²SCAN on nine mostly stiff crystals without moments, the gap's dE/d ln V was on average 1.0 eV from the measured one and its dE/dP 7 meV per GPa, though a soft crystal's error per GPa can be many times that, and those tests say nothing of a magnet's slopes."}, "notes": ["The slopes leave out spin–orbit coupling, which can change them.", "The remaining notes are on the crystal's structure and ground state.", "A non-collinear magnetic order, of which none was calculated, may be lower.", "r²SCAN can choose the wrong magnetic order, or give one to a crystal that really has none."], "caution": "Some of these results are doubtful; see the notes after them.", "values": {"gap_slope_with_pressure_meV_per_GPa": -11.6, "gap_slope_with_log_volume_eV": 0.79, "least_direct_gap_slope_with_log_volume_eV": 1.33, "log_moment_slope_with_log_volume": 5.56, "hydrostatic_bulk_modulus_GPa": 67.8}, "structure": {"cell": {"a": 6.519, "c": 12.458}, "sites": [["Hf", "2a", 0, 0, 0], ["V", "2b", 0, 0, 0.25], ["V", "6h", 0.4916, 0.9832, 0.25], ["S", "4f", "1/3", "2/3", 0.1297], ["S", "12k", 0.1683, 0.3366, 0.6328]], "relaxed_in": "r²SCAN", "starting_structure": "a guess, made by putting other elements into a known structure and scaling its cell"}, "ground_state": {"method": "r²SCAN", "program": "dft", "energy_above_hull_meV_per_atom": 113, "band_gap_eV": 0.38, "band_gap_with_spin_orbit_eV": 0.37, "magnetic_order": "antiferromagnetic"}, "notes_on_the_results": {"notes": ["With 1% less and more volume (steps of 0.01 in ln V), and the shape and atoms relaxed, in the same magnetic order, the pressure changes by +0.69 and −0.66 GPa, which is a bulk modulus of 67.8 GPa. Each 1% of volume changes a by 0.36% and c by 0.28%.", "The r²SCAN gap changes by −8 meV when squeezed and by +8 meV when stretched, so dE/d ln V is 0.79 eV and dE/dP is −11.6 meV per GPa.", "The least direct gap changes by −14 meV when squeezed and by +13 meV when stretched, so its dE/d ln V is 1.33 eV and its dE/dP is −19.6 meV per GPa.", "The integral of the spin density's size, which is 0.38 μB per atom, changes by −5.76% when squeezed and by +5.36% when stretched, so d ln m/d ln V is 5.56.", "A slope of under 1 eV in the volume is within the method's error, so even its sign is unsure.", "The remaining notes are on the crystal's structure and ground state.", "In its magnetic order, a distortion shifts atoms by up to 0.01 Å, which is averaged out in the structure that is given.", "Without a U, the gap in r²SCAN of a compound with moments on an open d shell can be several times too narrow."]}, "run_times": {"this_property": ["r²SCAN relaxation in a fixed cell, 6 runs (52 atoms, 54 k-points, spin-polarised): from 1.8 min (1 step) to 5.3 min (5 steps) on 16 vCPUs, summing to 21 min.", "r²SCAN single point with band energies, 3 runs (52 atoms, 54 k-points, bands at 21 k-points, spin-polarised): 1.7 to 2.9 min each on 16 vCPUs (AMD EPYC), summing to 6.8 min.", "Together these used 7.5 vCPU-hours."]}}